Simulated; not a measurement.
{"formula": "Na3CuSb3", "space_group": "C2/m", "property": "orbital make-up of the electronic states", "method": {"name": "r²SCAN+rVV10, with Löwdin's projections of the states", "program": "our DFT code", "known_error": "In our tests on 61 crystals, our DFT code and VASP agreed within 0.05 eV on a centre and 1 point on a share nine times in ten, but another choice of orbitals often changes a share by 10 to 60% of itself, and typically moves a centre by 0.1 eV, or by 0.3 for an early metal's d and 0.7 for a metal's p."}, "notes": ["Our DFT code projects the states on free atoms' orbitals, made orthogonal by Löwdin's method, and our own script averages over energy, so counts and shares are approximate.", "A shell's centre is the mean energy of the middle 80% of its filled states, over all its element's atoms, and its marks are the means around their 10% and 90% points. Its count includes its share of the bonds, so a formally empty shell has one too.", "Energies are from the Fermi level, and states are counted down to −12 eV, or −17 for Sb 5s and Sb 5p. A shell may have gaps between its marks, so its centre is a mean and needn't be a level. Weight in a distant band can pull a mark far out, and the centre too.", "Densities of states are of both spins, and are converged to about 5%, except beside narrow peaks and in dips. Those at the Fermi level are averaged over about 0.1 eV, so beside a steep edge they take in its tail.", "The rest of the states lies in shells that aren't named, such as most elements' outer s, or in no orbital, as between the atoms. Most metals' empty p shells aren't projected on, so their neighbours' counts and shares take in part of that weight.", "These states are calculated without spin–orbit coupling, which would split Sb 5p."], "structure": {"cell": {"a": 11.144, "b": 4.638, "c": 14.754, "beta": 110.53}, "sites": [["Na", "4i", 0.0237, 0, 0.3814], ["Na", "4i", 0.0906, 0, 0.9136], ["Na", "4i", 0.2494, 0, 0.233], ["Cu", "4i", 0.256, 0, 0.5974], ["Sb", "4i", 0.3617, 0, 0.4582], ["Sb", "4i", 0.3803, 0, 0.9222], ["Sb", "4i", 0.4538, 0, 0.7564]], "relaxed_in": "r²SCAN+rVV10", "starting_structure": "a calculated one from the Alexandria database"}, "values": {"filled_shells": {"Cu 3d": {"electrons_per_atom": 9.8, "centre_eV": -2.87, "lower_mark_eV": -3.6, "upper_mark_eV": -1.9}, "Sb 5s": {"electrons_per_atom": 1.7, "centre_eV": -9.34, "lower_mark_eV": -11.1, "upper_mark_eV": -5.4}, "Sb 5p": {"electrons_per_atom": 3.9, "centre_eV": -2.57, "lower_mark_eV": -5.1, "upper_mark_eV": -0.6}}, "states_at_the_fermi_level_per_eV_per_atom": 0.23, "mean_states_per_eV_per_atom_in_ranges_from_the_fermi_level": {"−1.5 to 0 eV": 0.4, "−0.3 to 0 eV": 0.28, "0 to 0.3 eV": 0.21, "0 to 1.5 eV": 0.25}, "shares_at_the_fermi_level_percent": {"Sb 5p": 79, "Cu 3d": 9, "Sb 5s": 3, "the rest": 9}, "states_at_the_fermi_level_per_eV_per_atom_of_its_element": {"Cu 3d": 0.14, "Sb 5s": 0.015, "Sb 5p": 0.43}}, "ground_state": {"method": "r²SCAN+rVV10", "program": "our DFT code", "energy_above_hull_meV_per_atom": 28, "magnetic_order": "none"}, "notes_on_the_results": {"notes": ["Within 1.5 eV of the Fermi level the density of states, per eV and atom and averaged over about 0.1 eV, is highest (0.54) at the lower end of that range. Within 1.5 eV of the Fermi level it is lowest (0.14) at +0.60 eV."]}, "run_times": {"this_property": ["Our DFT code, r²SCAN+rVV10 single point with density of states (14 atoms, 9×9×9 k-mesh, 16×16×16 k-mesh for the density of states): 7.3 min on 16 vCPUs (Intel Xeon)."]}}